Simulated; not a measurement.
{"formula": "K3Mn2Cl7", "space_group": "I4/mmm", "property": "electric field gradients and quadrupole couplings", "method": {"name": "r²SCAN+U+rVV10 (U = 1.7 eV on Mn)", "program": "dft", "known_error": "In our tests on 74 crystals, none a known magnet or with a U, 83 quadrupole couplings lay typically 10% from the measured ones, but small ones can be far off, and in four salts with nearly degenerate d orbitals Fe's Mössbauer splittings were mostly 1.6 to 3 times too large."}, "notes": ["The gradients are for atoms at rest. Vzz is the tensor's principal value of largest size. A coupling is the size of eQVzz/h, for the isotope's tabulated quadrupole moment Q (Stone, IAEA, INDC(NDS)-0833, 2021). A site's number counts its element's sites in the structure's order.", "The gradients are those of the magnetic state, whose order, uneven filling of the orbitals or slight distortion can give a site a gradient or an asymmetry that the structure's symmetry forbids. Where it makes a site's atoms differ, the largest is given. An NQR line leaves out the hyperfine field of that order, which would split it.", "The remaining notes are on the crystal's structure and ground state.", "In our tests on five chlorides and bromides, the gap in r²SCAN with a U was up to 1.5 eV too narrow.", "r²SCAN+U+rVV10 can choose the wrong magnetic order, or give one to a crystal that really has none."], "values": {"sites": {"K1": {"Vzz_1e21_V_per_m2": 0.27, "asymmetry": 0.0, "isotope": "39K", "quadrupole_coupling_size_MHz": 0.387, "highest_NQR_line_MHz": 0.194}, "K2": {"Vzz_1e21_V_per_m2": -0.96, "asymmetry": 0.0, "isotope": "39K", "quadrupole_coupling_size_MHz": 1.4, "highest_NQR_line_MHz": 0.7}, "Mn": {"Vzz_1e21_V_per_m2": -1.02, "asymmetry": 0.0, "isotope": "55Mn", "quadrupole_coupling_size_MHz": 8.16, "highest_NQR_line_MHz": 2.45}, "Cl1": {"Vzz_1e21_V_per_m2": 9.18, "asymmetry": 0.0, "Vzz_axis": "along c (towards a neighbouring Mn)", "isotope": "35Cl", "quadrupole_coupling_size_MHz": 18.1, "highest_NQR_line_MHz": 9.07}, "Cl2": {"Vzz_1e21_V_per_m2": 5.27, "asymmetry": 0.0, "Vzz_axis": "along c (towards a neighbouring Mn)", "isotope": "35Cl", "quadrupole_coupling_size_MHz": 10.4, "highest_NQR_line_MHz": 5.21}, "Cl3": {"Vzz_1e21_V_per_m2": 8.75, "asymmetry": 0.13, "Vzz_axis": "at right angles to c (towards a neighbouring Mn)", "isotope": "35Cl", "quadrupole_coupling_size_MHz": 17.3, "highest_NQR_line_MHz": 8.67}}}, "structure": {"cell": {"a": 4.997, "c": 25.327}, "sites": [["K", "2a", 0, 0, 0], ["K", "4e", 0, 0, 0.1807], ["Mn", "4e", 0, 0, 0.399], ["Cl", "2b", 0, 0, 0.5], ["Cl", "4e", 0, 0, 0.3014], ["Cl", "8g", 0, 0.5, 0.0964]], "relaxed_in": "r²SCAN+U+rVV10 (U = 1.7 eV on Mn)", "starting_structure": "a calculated one from the Materials Project"}, "ground_state": {"method": "r²SCAN+U+rVV10", "program": "dft", "energy_above_hull_meV_per_atom": 19, "magnetic_order": "antiferromagnetic"}, "notes_on_the_results": {"notes": ["By Löwdin's projections, Cl1's p orbital along the axis of Vzz holds 1.82 electrons, and the two across it 1.95 each on average; Cl2's p orbital along the axis of Vzz holds 1.85 electrons, and the two across it 1.94 each on average; Cl3's p orbital along the axis of Vzz holds 1.82 electrons, and the two across it 1.95 each on average. These counts move charge from anions to cations, so they compare only between sites with like neighbours, and to about 0.03 electron. In our tests an imbalance of under 0.2 electron followed the gradient poorly."]}, "run_times": {"this_property": ["r²SCAN+U+rVV10 single point with electric field gradients (24 atoms, 64 k-points, spin-polarised): 26 s on 16 vCPUs (AMD EPYC).", "r²SCAN+U+rVV10 single point (24 atoms, 64 k-points, spin-polarised): 41 s on 16 vCPUs (AMD EPYC).", "Together these used 18 vCPU-minutes."]}}